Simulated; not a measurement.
{"formula": "Ho5Si3B", "space_group": "P6_3/mcm", "property": "Bader charges", "method": {"name": "r²SCAN, with Bader's analysis of the density", "program": "our DFT code", "known_error": "In our tests on ten compounds of lanthanides with 4f in the core, our DFT code's charge on the lanthanide was 0.03 to 0.08 e higher than VASP's, and no other element's differed by more."}, "notes": ["Sites are numbered by element in the order of the structure's list, and are given only where an element's atoms differ by 0.05 e or more.", "A Bader charge is not an oxidation state: in a salt it's usually smaller, and in an alloy it also counts how the atoms share the space.", "Our own script averages the atoms' charges, and gives any maximum of the density on a bond between two like atoms of a non-metal or metalloid to those atoms.", "Electrons between the atoms, as in an electride, count as an atom's unless the density has a maximum there.", "The remaining notes are on the crystal's structure and ground state.", "Ho is calculated as trivalent, with its 4f electrons held in the core, so their moment and levels are left out. Its PAW file is pslibrary's, regenerated with an added f projector that was set by agreement with VASP."], "values": {"mean_charges_e": {"Ho": 1.47, "Si": -1.9, "B": -1.66}, "charges_of_unlike_sites_e": {"Ho1": 1.41, "Ho2": 1.52}, "mean_basin_volumes_Å3": {"Ho": 17.1, "Si": 30.8, "B": 18.2}}, "structure": {"cell": {"a": 8.474, "c": 6.312}, "sites": [["Ho", "4d", "1/3", "2/3", 0], ["Ho", "6g", 0.2388, 0, 0.25], ["Si", "6g", 0.5999, 0, 0.25], ["B", "2b", 0, 0, 0]], "relaxed_in": "r²SCAN", "starting_structure": "a calculated one from the Materials Project"}, "ground_state": {"method": "r²SCAN", "program": "our DFT code", "energy_above_hull_meV_per_atom": 160, "magnetic_order_without_4f_moments": "none"}, "run_times": {"this_property": ["Our DFT code, r²SCAN single point with Bader charges (18 atoms, 288 k-points): 17 s on 16 vCPUs (AMD EPYC)."]}}